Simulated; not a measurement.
{"subject": "Diffusion of Pd in place of Ru, with one Ru vacancy, along the Σ3 (112)[1-10] symmetric tilt boundary of RuAl (CsCl type)", "series": ["Vacancies, alone or with a guest, diffusing along the Σ3 (112)[1-10] symmetric tilt boundary of RuAl (CsCl type), in which the moving element changes", "Diffusion of Pd in place of Ru, with one Ru vacancy, along grain boundaries of RuAl (CsCl type), in which the boundary changes"], "method": "Plane-wave PAW r²SCAN in our DFT code, at a cutoff of 450 eV, with no spin–orbit coupling, zero-point energy, tunnelling or entropy. The periodic cell has 176 sites and one defect, 9.9 Å from its images. Its size is fixed, as are the atoms at its second boundary, 13.5 Å away. The perfect crystal's cell has 128 sites, and meshes that are about as dense. A learned potential proposed the defect's forms and the hops between them, some of several atoms at once, within about 4.5 Å of the boundary. An optimiser of ours then relaxed on r²SCAN's forces the forms that might be lowest, and the forms and saddles of the lowest routes, aiming at 0.03 eV/Å, on 4 k-points and with a Gaussian smearing of 0.25 eV. Those runs had no spin. It passed by those of the host's hops that the potential, corrected by the case's DFT results, put about 0.3 eV or more under their route's top. Hops in which atoms pass from site to site in a ring round the cell, or that take an antisite about half its width from the rest of the defect, were left out. Each relaxed hop was traced from end to end, in steps that move no atom by more than about 1 Å, so a short one may have no points but its ends and its top. No frequencies were calculated. Each energy is a single point on 24 k-points, with a search for lower electronic states, extrapolated from a smearing of 0.15 eV. There the program solves a few k-points and interpolates to the rest, and the search's trials take a coarser mesh. The other methods are such single points on r²SCAN's deciding structures, on 24 k-points, scaled to their own volume of RuAl: PBEsol (360 eV, lengths × 0.9975) and RPBE (360 eV, lengths × 1.0131). Lengths, charges and moments are r²SCAN's. A route is a chain of hops that carries Pd on without end, at least partly along the named direction, and its migration barrier is its highest point over that defect's lowest form. A guest and its vacancy or extra atom travel together, within about half the cell's width, so routes on which they part are left out. Of the host's atoms only Ru was sent from site to site, so forms and routes with antisites weren't sought, though any that turned up count. They could raise or lower the barrier. Each migration barrier counts from the lowest state in its own cell, so where the boundary binds the mover it can have a higher one than the crystal and still carry more.", "known_errors": "In random cases without a gap, a second search, twice as hard and on another potential, changed the easiest direction's value by 0.03 eV on average (2% of the mean value), and by over 0.1 eV in 4 of 32, and the other direction's by 0.02 eV on average (1% of the mean value), and by over 0.1 eV in 3 of 32. In tests, mostly of metals' grain boundaries, a new search in a cell of about twice the area changed the easiest direction's value by 0.15 eV on average (8% of the mean value), and by over 0.1 eV in 7 of 12, and the other direction's by 0.13 eV on average (6% of the mean value), and by over 0.1 eV in 3 of 11. One ordered boundary or interface at 0 K isn't a real one, which is more disordered and has many routes. ", "lab_check": "Too few measurements could be compared to pass or fail our migration barriers in conducting compounds. The mean error of r²SCAN was 1.56 eV for 3 loosely measured activation energies of guests in films of TiN (205% of their size, with all of ours too high). Such measurements disagree widely, and a film may have open gaps between its grains.", "clean_boundary": {"method": "r²SCAN", "crystal": "CsCl type", "sigma": 3, "disorientation_deg": 60.0, "energy_J_m2": 0.633, "excess_volume_A": 0.14, "work_of_separation_J_m2": 4.86, "roomiest_hole_radius_A": 1.87, "roomiest_hole_radius_in_the_bulk_A": 1.67, "repeat_in_coincidence_cells": 1, "found_by": "A search of 1,492 trials on interatomic potentials, ranked by the learned PET-MAD, varied the grains' slide, the boundary's number of atoms and its repeat, at the crystal's composition. r²SCAN relaxed the lowest candidates, and this is the lowest of those that ended soundly, or the simplest that ties with it."}, "in_the_perfect_crystal": [{"defect": "Pd in place of Ru, with one Ru vacancy", "searched": {"PET-MAD": {"starts": 20, "forms": 5, "paths": 8}, "r²SCAN": {"forms": 6, "paths": 7, "further_tops_looked_at": 1}}, "forms": [{"form": "A", "Pd": {"neighbours_A": {"Al": [2.64, 2.64, 2.64, 2.64, 2.64, 2.64, 2.64, 2.64], "Ru": [2.94, 2.94, 2.94, 2.94, 2.98]}, "next_atom_beyond_those_A": 4.21, "Voronoi_volume_A3": 14.2, "from_the_nearest_Ru_site_A": 0.0, "Bader_charge_e": -1.64}, "emptiest_Ru_site_before_it_was_emptied": {"neighbours_A": {"Al": [2.58, 2.58, 2.58, 2.58, 2.58, 2.58, 2.58, 2.58], "Ru": [2.98, 2.98, 2.98, 2.98, 2.98, 2.98]}, "next_atom_beyond_those_A": 4.22, "Voronoi_volume_A3": 13.3}, "nearest_atom_to_that_site_now_A": 2.6, "Pd_to_that_A": 2.98, "over_the_lowest_form_eV": {"r²SCAN": 0.0}}, {"form": "B", "Pd": {"neighbours_A": {"Al": [2.63, 2.63, 2.63, 2.63, 2.63, 2.64, 2.64, 2.64], "Ru": [2.96, 2.96, 2.97, 2.97, 2.97, 2.97]}, "next_atom_beyond_those_A": 4.22, "Voronoi_volume_A3": 13.8, "from_the_nearest_Ru_site_A": 0.0, "Bader_charge_e": -1.58}, "emptiest_Ru_site_before_it_was_emptied": {"neighbours_A": {"Al": [2.58, 2.58, 2.58, 2.58, 2.58, 2.58, 2.58, 2.58], "Ru": [2.98, 2.98, 2.98, 2.98, 2.98, 2.98]}, "next_atom_beyond_those_A": 4.22, "Voronoi_volume_A3": 13.3}, "nearest_atom_to_that_site_now_A": 2.6, "Pd_to_that_A": 6.67, "over_the_lowest_form_eV": {"r²SCAN": 0.05}}, {"form": "C", "Pd": {"neighbours_A": {"Al": [2.63, 2.64, 2.64, 2.64, 2.64, 2.64, 2.64, 2.64], "Ru": [2.96, 2.96, 2.96, 2.96, 2.96, 2.96]}, "next_atom_beyond_those_A": 4.22, "Voronoi_volume_A3": 13.8, "from_the_nearest_Ru_site_A": 0.0, "Bader_charge_e": -1.57}, "emptiest_Ru_site_before_it_was_emptied": {"neighbours_A": {"Al": [2.58, 2.58, 2.58, 2.58, 2.58, 2.58, 2.58, 2.58], "Ru": [2.98, 2.98, 2.98, 2.98, 2.98, 2.98]}, "next_atom_beyond_those_A": 4.22, "Voronoi_volume_A3": 13.3}, "nearest_atom_to_that_site_now_A": 2.6, "Pd_to_that_A": 7.31, "over_the_lowest_form_eV": {"r²SCAN": 0.06}}, {"form": "D", "Pd": {"neighbours_A": {"Al": [2.62, 2.63, 2.63, 2.64, 2.64, 2.64, 2.64, 2.64], "Ru": [2.95, 2.95, 2.96, 2.97, 2.97, 2.97]}, "next_atom_beyond_those_A": 4.21, "Voronoi_volume_A3": 13.8, "from_the_nearest_Ru_site_A": 0.01, "Bader_charge_e": -1.57}, "emptiest_Ru_site_before_it_was_emptied": {"neighbours_A": {"Al": [2.58, 2.58, 2.58, 2.58, 2.58, 2.58, 2.58, 2.58], "Ru": [2.98, 2.98, 2.98, 2.98, 2.98, 2.98]}, "next_atom_beyond_those_A": 4.22, "Voronoi_volume_A3": 13.3}, "nearest_atom_to_that_site_now_A": 2.58, "Pd_to_that_A": 4.21, "over_the_lowest_form_eV": {"r²SCAN": 0.08}}], "main_hops": [{"hop": 1, "between_forms": ["A", "A"], "atoms_that_move_A": [["Pd", 2.98]], "Pd_at_the_top": {"neighbours_A": {"Al": [2.4, 2.4, 2.4, 2.4]}, "next_atom_beyond_those_A": 3.29, "Voronoi_volume_A3": 18.1, "Bader_charge_e": -1.35}, "top_over_its_two_ends_eV": {"r²SCAN": [1.82, 1.82]}, "top_over_the_lowest_form_eV": {"r²SCAN": 1.82}}, {"hop": 2, "between_forms": ["B", "C"], "atoms_that_move_A": [["Ru", 2.97]], "Ru_at_the_top": {"neighbours_A": {"Al": [2.38, 2.38, 2.38, 2.38]}, "next_atom_beyond_those_A": 3.29, "Voronoi_volume_A3": 17.7, "Bader_charge_e": -1.57}, "top_over_its_two_ends_eV": {"r²SCAN": [2.09, 2.09]}, "top_over_the_lowest_form_eV": {"r²SCAN": 2.14}}, {"hop": 3, "between_forms": ["D", "B"], "atoms_that_move_A": [["Ru", 2.96]], "Ru_at_the_top": {"neighbours_A": {"Al": [2.38, 2.38, 2.38, 2.38]}, "next_atom_beyond_those_A": 3.28, "Voronoi_volume_A3": 17.7, "Bader_charge_e": -1.57}, "top_over_its_two_ends_eV": {"r²SCAN": [2.07, 2.1]}, "top_over_the_lowest_form_eV": {"r²SCAN": 2.15}}, {"hop": 4, "between_forms": ["A", "D"], "atoms_that_move_A": [["Ru", 2.95]], "Ru_at_the_top": {"neighbours_A": {"Al": [2.38, 2.38, 2.39, 2.39]}, "next_atom_beyond_those_A": 3.27, "Voronoi_volume_A3": 17.7, "Bader_charge_e": -1.58}, "top_over_its_two_ends_eV": {"r²SCAN": [2.23, 2.15]}, "top_over_the_lowest_form_eV": {"r²SCAN": 2.23}}], "lowest_route_in_any_direction": {"hops_in_a_repeat": 9, "repeat_A": 2.98, "highest_hop": 4, "migration_barrier_eV": {"r²SCAN": 2.23, "PBEsol": 2.3, "RPBE": 2.06}}}], "at_the_boundary": [{"defect": "Pd in place of Ru, with one Ru vacancy", "searched": {"PET-MAD": {"starts": 76, "forms": 52, "paths": 155}, "r²SCAN": {"forms": 13, "paths": 9, "further_tops_looked_at": 3}}, "forms": [{"form": "A", "Pd": {"height_A": 1.25, "neighbours_A": {"Al": [2.59, 2.64, 2.66, 2.66, 2.66, 2.66, 2.66], "Ru": [2.95, 2.95, 2.95, 2.96, 3.0]}, "next_atom_beyond_those_A": 3.56, "Voronoi_volume_A3": 15.8, "from_the_nearest_Ru_site_A": 0.01, "Bader_charge_e": -1.4}, "emptiest_Ru_site_before_it_was_emptied": {"height_A": 1.26, "neighbours_A": {"Ru": [2.51, 2.94, 2.94, 2.97, 2.97, 3.0], "Al": [2.57, 2.61, 2.61, 2.61, 2.64, 2.64, 2.65]}, "next_atom_beyond_those_A": 3.66, "Voronoi_volume_A3": 13.6}, "nearest_atom_to_that_site_now_A": 2.46, "Pd_to_that_A": 2.5, "over_the_lowest_form_eV": {"r²SCAN": 0.0}}, {"form": "B", "Pd": {"height_A": 0.01, "neighbours_A": {"Al": [2.6, 2.63, 2.65, 2.65, 2.67, 2.68, 2.69, 2.72], "Ru": [2.95, 2.96, 2.96, 3.0, 3.04]}, "next_atom_beyond_those_A": 4.17, "Voronoi_volume_A3": 14.5, "from_the_nearest_Ru_site_A": 0.06, "Bader_charge_e": -1.7}, "emptiest_Ru_site_before_it_was_emptied": {"height_A": 1.26, "neighbours_A": {"Ru": [2.51, 2.94, 2.94, 2.97, 2.97, 3.0], "Al": [2.57, 2.61, 2.61, 2.61, 2.64, 2.64, 2.65]}, "next_atom_beyond_those_A": 3.66, "Voronoi_volume_A3": 13.6}, "nearest_atom_to_that_site_now_A": 2.45, "Pd_to_that_A": 2.98, "over_the_lowest_form_eV": {"r²SCAN": 0.27}}, {"form": "C", "Pd": {"height_A": 1.35, "neighbours_A": {"Al": [2.58, 2.6, 2.61, 2.62, 2.66, 2.67, 2.71], "Ru": [2.67, 2.9, 2.9, 2.92, 2.92]}, "next_atom_beyond_those_A": 3.74, "Voronoi_volume_A3": 14.5, "from_the_nearest_Ru_site_A": 0.1, "Bader_charge_e": -1.52}, "emptiest_Ru_site_before_it_was_emptied": {"height_A": 0.0, "neighbours_A": {"Al": [2.56, 2.6, 2.63, 2.63, 2.68, 2.68, 2.68, 2.68], "Ru": [2.94, 2.94, 2.94, 2.94, 3.07, 3.07]}, "next_atom_beyond_those_A": 4.13, "Voronoi_volume_A3": 14.0}, "nearest_atom_to_that_site_now_A": 2.55, "Pd_to_that_A": 2.98, "over_the_lowest_form_eV": {"r²SCAN": 0.33}}, {"form": "D", "Pd": {"height_A": 2.46, "neighbours_A": {"Al": [2.6, 2.61, 2.61, 2.63, 2.66, 2.67, 2.67, 2.68], "Ru": [2.93, 2.93, 2.99, 2.99, 3.0]}, "next_atom_beyond_those_A": 4.18, "Voronoi_volume_A3": 14.2, "from_the_nearest_Ru_site_A": 0.03, "Bader_charge_e": -1.74, "moment_muB": -0.0}, "emptiest_Ru_site_before_it_was_emptied": {"height_A": 0.0, "neighbours_A": {"Al": [2.56, 2.6, 2.63, 2.63, 2.68, 2.68, 2.68, 2.68], "Ru": [2.94, 2.94, 2.94, 2.94, 3.07, 3.07]}, "next_atom_beyond_those_A": 4.13, "Voronoi_volume_A3": 14.0}, "nearest_atom_to_that_site_now_A": 2.56, "Pd_to_that_A": 3.05, "over_the_lowest_form_eV": {"r²SCAN": 0.38}}, {"form": "E", "Pd": {"height_A": 0.01, "neighbours_A": {"Al": [2.57, 2.65, 2.67, 2.67, 2.68, 2.68, 2.71, 2.71], "Ru": [2.94, 2.94, 2.99, 2.99, 3.0]}, "next_atom_beyond_those_A": 4.17, "Voronoi_volume_A3": 14.5, "from_the_nearest_Ru_site_A": 0.06, "Bader_charge_e": -1.78, "moment_muB": -0.0}, "emptiest_Ru_site_before_it_was_emptied": {"height_A": 2.46, "neighbours_A": {"Al": [2.54, 2.54, 2.56, 2.58, 2.59, 2.6, 2.6, 2.62], "Ru": [2.97, 2.97, 2.99, 3.04, 3.04, 3.07]}, "next_atom_beyond_those_A": 4.13, "Voronoi_volume_A3": 13.3}, "nearest_atom_to_that_site_now_A": 2.52, "Pd_to_that_A": 3.05, "over_the_lowest_form_eV": {"r²SCAN": 0.64}}, {"form": "F", "Pd": {"height_A": 2.47, "neighbours_A": {"Al": [2.6, 2.6, 2.62, 2.63, 2.63, 2.64, 2.65, 2.67], "Ru": [2.93, 2.95, 2.96, 3.0, 3.01, 3.03]}, "next_atom_beyond_those_A": 4.16, "Voronoi_volume_A3": 13.8, "from_the_nearest_Ru_site_A": 0.02, "Bader_charge_e": -1.61, "moment_muB": -0.0}, "emptiest_Ru_site_before_it_was_emptied": {"height_A": 3.74, "neighbours_A": {"Al": [2.53, 2.57, 2.57, 2.57, 2.57, 2.58, 2.58, 2.59], "Ru": [2.96, 2.96, 2.98, 3.0, 3.04, 3.04]}, "next_atom_beyond_those_A": 4.19, "Voronoi_volume_A3": 13.2}, "nearest_atom_to_that_site_now_A": 2.49, "Pd_to_that_A": 4.2, "over_the_lowest_form_eV": {"r²SCAN": 0.67}}, {"form": "G", "Pd": {"height_A": 0.01, "neighbours_A": {"Al": [2.6, 2.64, 2.65, 2.66, 2.7, 2.71, 2.72, 2.72], "Ru": [2.96, 2.96, 2.98, 2.99, 3.04, 3.04]}, "next_atom_beyond_those_A": 4.16, "Voronoi_volume_A3": 14.4, "from_the_nearest_Ru_site_A": 0.04, "Bader_charge_e": -1.57}, "emptiest_Ru_site_before_it_was_emptied": {"height_A": 2.46, "neighbours_A": {"Al": [2.54, 2.54, 2.56, 2.58, 2.59, 2.6, 2.6, 2.62], "Ru": [2.97, 2.97, 2.99, 3.04, 3.04, 3.07]}, "next_atom_beyond_those_A": 4.13, "Voronoi_volume_A3": 13.3}, "nearest_atom_to_that_site_now_A": 2.48, "Pd_to_that_A": 4.16, "over_the_lowest_form_eV": {"r²SCAN": 0.74}}, {"form": "H", "Pd": {"height_A": 2.47, "neighbours_A": {"Al": [2.59, 2.61, 2.62, 2.62, 2.64, 2.65, 2.65, 2.67], "Ru": [2.94, 2.97, 3.0, 3.0, 3.01, 3.04]}, "next_atom_beyond_those_A": 4.14, "Voronoi_volume_A3": 13.9, "from_the_nearest_Ru_site_A": 0.01, "Bader_charge_e": -1.6, "moment_muB": 0.0}, "emptiest_Ru_site_before_it_was_emptied": {"height_A": 2.46, "neighbours_A": {"Al": [2.54, 2.54, 2.56, 2.58, 2.59, 2.6, 2.6, 2.62], "Ru": [2.97, 2.97, 2.99, 3.04, 3.04, 3.07]}, "next_atom_beyond_those_A": 4.13, "Voronoi_volume_A3": 13.3}, "nearest_atom_to_that_site_now_A": 2.43, "Pd_to_that_A": 4.21, "over_the_lowest_form_eV": {"r²SCAN": 0.84}}], "main_hops": [{"hop": 1, "between_forms": ["C", "B"], "atoms_that_move_A": [["Pd", 3.02]], "Pd_at_the_top": {"height_A": 0.76, "neighbours_A": {"Al": [2.35, 2.36, 2.51, 2.76], "Ru": [2.62]}, "next_atom_beyond_those_A": 3.18, "Voronoi_volume_A3": 18.1, "Bader_charge_e": -1.27}, "top_over_its_two_ends_eV": {"r²SCAN": [1.62, 1.68]}, "top_over_the_lowest_form_eV": {"r²SCAN": 1.95}}, {"hop": 2, "between_forms": ["A", "C"], "atoms_that_move_A": [["Ru", 3.03]], "Ru_at_the_top": {"height_A": 0.79, "neighbours_A": {"Al": [2.36, 2.36, 2.48, 2.81], "Pd": [2.61]}, "next_atom_beyond_those_A": 3.16, "Voronoi_volume_A3": 18.0, "Bader_charge_e": -1.37, "moment_muB": 0.83}, "top_over_its_two_ends_eV": {"r²SCAN": [2.22, 1.89]}, "top_over_the_lowest_form_eV": {"r²SCAN": 2.22}}, {"hop": 3, "between_forms": ["B", "G"], "atoms_that_move_A": [["Ru", 2.97]], "Ru_at_the_top": {"height_A": 1.83, "neighbours_A": {"Al": [2.39, 2.4, 2.41, 2.42]}, "next_atom_beyond_those_A": 3.26, "Voronoi_volume_A3": 17.6, "Bader_charge_e": -1.55, "moment_muB": 0.01}, "top_over_its_two_ends_eV": {"r²SCAN": [2.05, 1.58]}, "top_over_the_lowest_form_eV": {"r²SCAN": 2.32}}, {"hop": 4, "between_forms": ["D", "E"], "atoms_that_move_A": [["Pd", 3.03]], "Pd_at_the_top": {"height_A": 1.23, "neighbours_A": {"Al": [2.38, 2.41, 2.41, 2.41]}, "next_atom_beyond_those_A": 3.25, "Voronoi_volume_A3": 18.5, "Bader_charge_e": -1.46, "moment_muB": 0.0}, "top_over_its_two_ends_eV": {"r²SCAN": [2.23, 1.97]}, "top_over_the_lowest_form_eV": {"r²SCAN": 2.61}}, {"hop": 5, "between_forms": ["F", "H"], "atoms_that_move_A": [["Ru", 3.02]], "Ru_at_the_top": {"height_A": 3.12, "neighbours_A": {"Al": [2.38, 2.38, 2.39, 2.39]}, "next_atom_beyond_those_A": 3.24, "Voronoi_volume_A3": 17.6, "Bader_charge_e": -1.54}, "top_over_its_two_ends_eV": {"r²SCAN": [2.38, 2.21]}, "top_over_the_lowest_form_eV": {"r²SCAN": 3.05}}], "lowest_route_along_[1-10]": {"hops_in_a_repeat": 6, "repeat_A": {"[1-10]": 4.22, "[11-1]": 0.0}, "highest_hop": 3, "migration_barrier_eV": {"r²SCAN": 2.32, "PBEsol": 2.38, "RPBE": 2.17}}, "lowest_route_along_[11-1]": {"hops_in_a_repeat": 13, "repeat_A": {"[1-10]": 0.0, "[11-1]": 5.17}, "highest_hop": 5, "migration_barrier_eV": {"r²SCAN": 3.05, "PBEsol": 3.08, "RPBE": 2.85}}}], "result": {"in the perfect crystal": {"migration_barrier_eV": {"r²SCAN": 2.23, "PBEsol": 2.3, "RPBE": 2.06}}, "along [1-10]": {"migration_barrier_eV": {"r²SCAN": 2.32, "PBEsol": 2.38, "RPBE": 2.17}}, "along [11-1]": {"migration_barrier_eV": {"r²SCAN": 3.05, "PBEsol": 3.08, "RPBE": 2.85}}, "segregation_energy_eV_negative_if_bound": {"r²SCAN": -0.36, "PBEsol": -0.41, "RPBE": -0.4}, "easiest_top_over_the_lowest_state_in_the_perfect_crystal_eV": {"r²SCAN": 1.96, "PBEsol": 1.97, "RPBE": 1.77}, "easiest_direction_less_the_perfect_crystal_eV": {"r²SCAN": 0.09, "PBEsol": 0.08, "RPBE": 0.1}, "agreement": "The methods agree on the sign. In r²SCAN, PBEsol and RPBE the migration barrier is higher along the boundary. They span 0.02 eV, or 20% of the largest.", "with_the_segregation_energy_counted": {"about": "That difference plus the segregation energy is the change in the activation energy of the flux that this defect carries, while it's dilute and in equilibrium with the perfect crystal. A strongly bound one soon fills its sites, and then gains less. Another defect may carry more.", "easiest_direction_less_the_perfect_crystal_eV": {"r²SCAN": -0.27, "PBEsol": -0.33, "RPBE": -0.3}, "agreement": "The methods agree on the sign. In r²SCAN, PBEsol and RPBE that flux has a lower activation energy along the boundary. They span 0.06 eV, or 18% of the largest."}, "second_code": "On the same structures and the relaxations' k-points, r²SCAN gives the easiest route a migration barrier of 2.32 eV in our DFT code and 2.30 eV in VASP, 1% apart.", "log10_rates": {"about": "The common logarithm of (kT/h) exp(−E/kT), per second, with that migration barrier as E. The prefactor is assumed, and entropies and correlation are left out, so it may be off by a few powers of ten. It's for a defect that is already there.", "at_100_C": {"easiest direction": {"r²SCAN": -18.4, "PBEsol": -19.3, "RPBE": -16.4, "spread": 2.9}, "perfect crystal": {"r²SCAN": -17.2, "PBEsol": -18.2, "RPBE": -14.9, "spread": 3.3}}, "at_400_C": {"easiest direction": {"r²SCAN": -4.2, "PBEsol": -4.7, "RPBE": -3.1, "spread": 1.6}, "perfect crystal": {"r²SCAN": -3.5, "PBEsol": -4.1, "RPBE": -2.3, "spread": 1.8}}}}, "structures": {"of": "Pd in place of Ru, with one Ru vacancy, at the boundary, relaxed in r²SCAN", "cell_A": [[8.4373, 5.1668, 0.0], [-8.4373, 5.1668, 0.0], [0.0, 0.0, 27.0687]], "boundary_at_z_A": 13.53, "symbols": "Al Al Al Al Al Al Al Al Al Al Al Al Ru Ru Ru Ru Ru Ru Ru Ru Ru Ru Ru Ru Al Al Al Al Al Al Al Al Al Al Al Al Al Al Al Al Al Al Al Al Al Al Al Al Al Al Al Al Al Al Al Al Al Al Al Al Al Al Al Al Al Al Al Al Al Al Al Al Al Al Al Al Al Al Al Al Al Al Al Al Al Al Al Al Al Al Al Al Al Al Al Al Al Al Al Al Ru Ru Ru Ru Ru Ru Ru Ru Ru Ru Ru Ru Ru Ru Ru Ru Ru Ru Ru Ru Ru Ru Ru Ru Ru Ru Ru Ru Ru Ru Ru Ru Ru Ru Ru Ru Ru Ru Ru Ru Ru Ru Ru Ru Ru Ru Ru Ru Ru Ru Ru Ru Ru Ru Ru Ru Ru Ru Ru Ru Ru Ru Ru Ru Ru Ru Ru Ru Ru Ru Ru Ru Ru Ru Pd", "lowest_form_A": [[-3.16, 6.12, 0.0], [-1.06, 7.74, 1.36], [-1.06, 7.74, 25.71], [1.06, 0.95, 0.0], [3.16, 2.57, 1.36], [3.16, 2.57, 25.71], [1.06, 6.12, 0.0], [3.16, 7.74, 1.36], [3.16, 7.74, 25.71], [5.27, 6.12, 0.0], [7.38, 7.74, 1.36], [7.38, 7.74, 25.71], [-3.16, 8.68, 0.0], [-1.06, 10.3, 1.26], [-1.06, 10.3, 25.81], [1.06, 3.52, 0.0], [3.16, 5.14, 1.26], [3.16, 5.14, 25.81], [1.06, 8.68, 0.0], [3.16, 10.3, 1.26], [3.16, 10.3, 25.81], [5.27, 8.68, 0.0], [7.38, 10.3, 1.26], [7.38, 10.3, 25.81], [-3.17, 9.44, 2.52], [-1.06, 6.05, 3.75], [-3.17, 7.75, 4.92], [-1.06, 9.5, 6.17], [-3.17, 6.02, 7.37], [-1.05, 7.78, 8.62], [-3.16, 9.48, 9.8], [-1.01, 6.1, 11.0], [-3.17, 7.8, 12.2], [-1.05, 9.41, 13.54], [-3.16, 7.66, 14.88], [-1.05, 6.06, 16.04], [-3.16, 9.45, 17.28], [-1.05, 7.76, 18.45], [-3.16, 6.0, 19.71], [-1.06, 9.48, 20.9], [-3.16, 7.73, 22.15], [-1.06, 6.04, 23.32], [-3.16, 9.43, 24.55], [1.05, 4.27, 2.52], [3.16, 0.88, 3.75], [1.05, 2.58, 4.92], [3.16, 4.33, 6.17], [1.05, 0.86, 7.37], [3.16, 2.61, 8.62], [1.05, 4.32, 9.79], [3.12, 0.93, 11.0], [1.06, 2.62, 12.18], [3.16, 4.24, 13.54], [1.06, 2.59, 14.89], [3.16, 0.89, 16.04], [1.07, 4.29, 17.28], [3.16, 2.59, 18.45], [1.06, 0.84, 19.7], [3.16, 4.32, 20.9], [1.05, 2.56, 22.15], [3.16, 0.87, 23.32], [1.05, 4.26, 24.55], [1.05, 9.44, 2.52], [3.16, 6.05, 3.75], [1.05, 7.74, 4.92], [3.16, 9.5, 6.17], [1.05, 6.03, 7.37], [3.17, 7.79, 8.62], [1.06, 9.49, 9.79], [3.17, 6.08, 11.02], [1.05, 7.78, 12.18], [3.13, 9.41, 13.55], [1.04, 7.76, 14.89], [3.17, 6.04, 16.05], [1.04, 9.46, 17.28], [3.17, 7.76, 18.46], [1.05, 6.0, 19.7], [3.16, 9.49, 20.89], [1.05, 7.73, 22.15], [3.16, 6.04, 23.32], [1.06, 9.43, 24.55], [5.27, 9.44, 2.52], [7.38, 6.05, 3.75], [5.27, 7.74, 4.92], [7.38, 9.5, 6.17], [5.27, 6.02, 7.37], [7.37, 7.79, 8.62], [5.27, 9.46, 9.78], [7.38, 6.08, 11.02], [5.27, 7.74, 12.18], [7.41, 9.41, 13.55], [5.27, 7.72, 14.9], [7.38, 6.04, 16.05], [5.27, 9.44, 17.26], [7.38, 7.76, 18.46], [5.27, 6.01, 19.7], [7.38, 9.49, 20.89], [5.27, 7.73, 22.15], [7.38, 6.04, 23.32], [5.27, 9.43, 24.55], [-3.17, 6.85, 2.46], [-1.06, 8.62, 3.74], [-3.17, 10.33, 4.94], [-1.06, 6.91, 6.17], [-3.17, 8.61, 7.37], [-1.06, 5.19, 8.61], [-3.17, 6.9, 9.81], [-1.06, 8.67, 11.08], [-1.03, 6.83, 13.53], [-1.08, 8.63, 15.98], [-3.17, 6.87, 17.27], [-1.06, 5.17, 18.44], [-3.17, 8.59, 19.7], [-1.06, 6.9, 20.9], [-3.17, 10.32, 22.13], [-1.05, 8.61, 23.33], [-3.17, 6.84, 24.61], [1.05, 1.68, 2.46], [3.16, 3.46, 3.74], [1.05, 5.17, 4.93], [3.16, 1.75, 6.17], [1.05, 3.44, 7.37], [3.17, 0.03, 8.61], [1.04, 1.74, 9.8], [3.17, 3.5, 11.08], [1.04, 0.05, 12.28], [3.14, 1.66, 13.53], [1.05, 0.03, 14.81], [3.18, 3.46, 15.98], [1.05, 1.71, 17.27], [3.17, 0.0, 18.44], [1.05, 3.42, 19.7], [3.16, 1.73, 20.9], [1.05, 5.15, 22.14], [3.16, 3.45, 23.33], [1.05, 1.68, 24.61], [1.05, 6.85, 2.46], [3.16, 8.62, 3.74], [1.05, 10.34, 4.93], [3.16, 6.91, 6.17], [1.06, 8.61, 7.37], [3.16, 5.19, 8.61], [1.07, 6.91, 9.8], [3.16, 8.68, 11.1], [1.07, 5.22, 12.28], [3.17, 6.86, 13.54], [1.05, 5.2, 14.81], [3.16, 8.64, 15.98], [1.06, 6.88, 17.27], [3.16, 5.17, 18.47], [1.05, 8.59, 19.7], [3.16, 6.9, 20.9], [1.05, 10.32, 22.13], [3.16, 8.61, 23.33], [1.05, 6.84, 24.61], [5.27, 6.85, 2.46], [7.38, 8.62, 3.74], [5.27, 10.34, 4.93], [7.38, 6.91, 6.17], [5.27, 8.61, 7.36], [7.38, 5.19, 8.61], [5.27, 6.9, 9.8], [7.38, 8.68, 11.1], [5.27, 5.21, 12.28], [7.37, 6.86, 13.54], [5.27, 5.16, 14.8], [7.39, 8.64, 15.98], [5.27, 6.88, 17.27], [7.38, 5.17, 18.47], [5.27, 8.59, 19.7], [7.38, 6.9, 20.9], [5.27, 10.32, 22.14], [7.38, 8.61, 23.33], [5.27, 6.84, 24.61], [-3.17, 5.21, 12.29]], "top_of_the_easiest_route_A": [[-3.16, 6.12, 0.0], [-1.06, 7.74, 1.36], [-1.06, 7.74, 25.71], [1.06, 0.95, 0.0], [3.16, 2.57, 1.36], [3.16, 2.57, 25.71], [1.06, 6.12, 0.0], [3.16, 7.74, 1.36], [3.16, 7.74, 25.71], [5.27, 6.12, 0.0], [7.38, 7.74, 1.36], [7.38, 7.74, 25.71], [-3.16, 8.68, 0.0], [-1.06, 10.3, 1.26], [-1.06, 10.3, 25.81], [1.06, 3.52, 0.0], [3.16, 5.14, 1.26], [3.16, 5.14, 25.81], [1.06, 8.68, 0.0], [3.16, 10.3, 1.26], [3.16, 10.3, 25.81], [5.27, 8.68, 0.0], [7.38, 10.3, 1.26], [7.38, 10.3, 25.81], [-3.16, 9.43, 2.52], [-1.05, 6.04, 3.75], [-3.16, 7.73, 4.92], [-1.05, 9.49, 6.18], [-3.17, 6.01, 7.35], [-1.04, 7.79, 8.61], [-3.18, 9.44, 9.76], [-0.91, 6.26, 10.94], [-3.18, 7.48, 12.19], [-1.02, 9.49, 13.58], [-3.2, 7.81, 14.89], [-1.07, 6.04, 16.07], [-3.16, 9.48, 17.26], [-1.06, 7.77, 18.46], [-3.17, 6.03, 19.7], [-1.06, 9.49, 20.9], [-3.16, 7.74, 22.14], [-1.06, 6.04, 23.32], [-3.16, 9.44, 24.55], [1.06, 4.26, 2.52], [3.16, 0.87, 3.74], [1.05, 2.57, 4.93], [3.16, 4.31, 6.18], [1.02, 0.85, 7.33], [3.19, 2.61, 8.62], [1.06, 4.32, 9.82], [3.19, 0.85, 11.01], [0.92, 2.68, 12.12], [3.12, 4.23, 13.54], [1.05, 2.6, 14.9], [3.2, 0.91, 16.05], [1.06, 4.3, 17.31], [3.17, 2.6, 18.45], [1.05, 0.85, 19.7], [3.17, 4.33, 20.91], [1.06, 2.57, 22.16], [3.16, 0.88, 23.32], [1.06, 4.27, 24.55], [1.05, 9.43, 2.51], [3.16, 6.04, 3.74], [1.05, 7.73, 4.92], [3.16, 9.48, 6.15], [1.05, 6.01, 7.37], [3.18, 7.78, 8.58], [1.06, 9.46, 9.81], [3.15, 6.01, 11.04], [1.11, 7.83, 12.15], [3.22, 9.4, 13.5], [1.08, 7.8, 14.93], [3.19, 6.1, 16.09], [1.06, 9.47, 17.28], [3.16, 7.77, 18.45], [1.06, 6.02, 19.71], [3.16, 9.49, 20.9], [1.06, 7.74, 22.15], [3.16, 6.04, 23.32], [1.05, 9.43, 24.55], [5.27, 9.43, 2.51], [7.37, 6.04, 3.74], [5.26, 7.73, 4.89], [7.4, 9.49, 6.18], [5.28, 6.01, 7.39], [7.35, 7.78, 8.6], [5.16, 9.46, 9.6], [7.36, 6.13, 11.04], [5.14, 7.47, 12.3], [7.53, 9.42, 13.78], [5.28, 7.82, 14.92], [7.39, 6.05, 16.03], [5.27, 9.51, 17.2], [7.39, 7.76, 18.49], [5.28, 6.02, 19.71], [7.38, 9.49, 20.91], [5.27, 7.74, 22.14], [7.38, 6.04, 23.33], [5.27, 9.44, 24.55], [-3.16, 6.84, 2.46], [-1.05, 8.61, 3.74], [-3.17, 10.32, 4.94], [-1.05, 6.9, 6.18], [-3.16, 8.59, 7.36], [-1.07, 5.18, 8.64], [-3.13, 6.83, 9.81], [-1.08, 8.71, 11.11], [-3.14, 5.25, 14.66], [-1.06, 8.64, 15.99], [-3.16, 6.9, 17.26], [-1.06, 5.18, 18.48], [-3.16, 8.61, 19.69], [-1.05, 6.91, 20.9], [-3.16, 10.33, 22.14], [-1.06, 8.62, 23.33], [-3.16, 6.85, 24.61], [1.05, 1.68, 2.46], [3.16, 3.45, 3.74], [1.06, 5.16, 4.93], [3.16, 1.73, 6.16], [1.05, 3.42, 7.41], [3.12, 0.03, 8.57], [1.06, 1.72, 9.77], [3.15, 3.42, 11.1], [1.06, 0.1, 12.26], [3.09, 1.67, 13.53], [1.09, 0.04, 14.8], [3.16, 3.5, 16.0], [1.06, 1.72, 17.27], [3.17, 0.01, 18.47], [1.06, 3.44, 19.72], [3.16, 1.74, 20.9], [1.05, 5.16, 22.14], [3.16, 3.46, 23.33], [1.05, 1.68, 24.62], [1.05, 6.84, 2.46], [3.16, 8.62, 3.73], [1.05, 10.32, 4.91], [3.16, 6.89, 6.16], [1.06, 8.6, 7.36], [3.17, 5.18, 8.61], [1.11, 6.92, 9.78], [3.24, 8.64, 11.07], [1.01, 5.21, 12.26], [3.08, 6.81, 13.56], [1.11, 5.22, 14.9], [3.16, 8.68, 15.99], [1.05, 6.9, 17.28], [3.17, 5.18, 18.48], [1.06, 8.6, 19.71], [3.17, 6.91, 20.9], [1.05, 10.33, 22.14], [3.17, 8.62, 23.33], [1.05, 6.85, 24.62], [5.27, 6.84, 2.45], [7.38, 8.62, 3.74], [5.27, 10.32, 4.92], [7.37, 6.9, 6.16], [5.28, 8.59, 7.32], [7.39, 5.2, 8.63], [5.27, 6.91, 9.85], [6.33, 9.49, 11.71], [5.28, 5.01, 12.25], [7.37, 6.91, 13.54], [5.25, 5.23, 14.77], [7.39, 8.63, 16.07], [5.29, 6.9, 17.28], [7.38, 5.18, 18.46], [5.27, 8.62, 19.68], [7.38, 6.9, 20.91], [5.27, 10.33, 22.14], [7.38, 8.62, 23.34], [5.27, 6.85, 24.61], [-1.02, 6.86, 13.52]]}, "run_times": ["search for forms and paths on the learned potential PET-MAD (175 atoms): 1,384 s on 16 vCPUs (AMD EPYC).", "r²SCAN relaxations of forms, paths and saddles in our DFT code, 8 runs (175 atoms): 21 to 76 s each on one H100.", "force constants on the learned potential PET-MAD, from which DFT's optimiser starts, 7 runs (175 atoms): 65 to 209 s each on 8 vCPUs (AMD EPYC, Intel Xeon).", "search for forms and paths on the learned potential PET-MAD, 11 runs (127 to 175 atoms): 3 to 176 s each on 8 vCPUs (AMD EPYC, Intel Xeon).", "r²SCAN single point, with a search for lower electronic states, in our DFT code, 21 runs (127 to 175 atoms): 33 to 144 s each on one H100.", "PBEsol stresses of the perfect crystal, for its lattice, in our DFT code (2 atoms): 5 s on 16 vCPUs (AMD EPYC).", "PBEsol single point, with a search for lower electronic states, in our DFT code, 7 runs (127 to 176 atoms): 19 to 25 s each on one H100.", "RPBE stresses of the perfect crystal, for its lattice, in our DFT code (2 atoms): 5 s on 16 vCPUs (AMD EPYC).", "RPBE single point, with a search for lower electronic states, in our DFT code, 6 runs (127 to 175 atoms): 19 to 28 s each on one H100.", "r²SCAN single point, with a search for lower electronic states, in our DFT code, 2 runs (128 to 176 atoms): 28 to 91 s each on one H200.", "RPBE single point, with a search for lower electronic states, in our DFT code, 2 runs (128 to 176 atoms): 17 to 20 s each on one H200.", "r²SCAN relaxations of forms, paths and saddles in our DFT code, 12 runs (127 atoms): 202 to 714 s each on 8 vCPUs (AMD EPYC 9755).", "PBEsol single point, with a search for lower electronic states, in our DFT code (128 atoms): 17 s on one H200."]}